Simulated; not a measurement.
{"property": "charge levels of a point defect", "host": "wurtzite GaN", "formula": "GaN", "space_group": "P6_3mc", "defect": "B on a site of Ga", "symbol": "B_Ga", "method": "The defects' values and the gaps are calculated by DFT, and not measured. The main ones are the hybrid HSE06's, with r²SCAN's beside them where those were obtained. The program is the DFT code, a plane-wave PAW code, at 420 eV, with one mean-value k-point in each supercell. In every functional the cell is held at r²SCAN's lattice, and the host's sites and the distances between them are r²SCAN's. At each charge r²SCAN relaxed many starts in the small cell (sites, bonds made or broken, spins and random moves), and the best of those in the main cell. HSE06 then relaxed the best few at the charges that might be stable, with further starts where a carrier might settle on one atom. Charged cells have Kumagai and Oba's correction (Phys. Rev. B 89, 195205), by our own code, with the static permittivity. Band edges are the perfect crystal's in the same functional, a hybrid's from a coarse mesh plus r²SCAN's change to a fine one, and they aren't shifted to the measured gap. As a check of the size, r²SCAN's lowest structures were relaxed again in the large cell. There is no spin–orbit coupling, dispersion term or vibrational energy. Each run's spin is collinear and fixed. Open shells with no net spin were tried only on dangling bonds in a covalent crystal, or where some moments had turned over by themselves. Holes on separate anions were mostly tried only with parallel spins, so their net spin is undecided.", "known_error": "Against 60 measured levels of pairs, most of them in Si and none a deep one in an oxide, this method's HSE06 missed by 0.09 eV on average and by at most 0.42, so close levels or spins may be in the wrong order, and 14 of the 60 came out metastable or at or beyond a band's edge. Against 18 measured binding energies HSE06 missed by 0.21 eV on average and by at most 0.74, nearly always binding too strongly. Other functionals' values weren't checked against measurements. Levels in wide-gap oxides and nitrides are probably less sure, since they move with the share of exact exchange. The large cell moved about 95% of r²SCAN's levels and bindings by 0.09 eV or less, though it tends to move a layered host's further. Searching 61 defects again, with three times the random moves, found a lower state in HSE06 for 5 of them, by 0.2 to 0.5 eV, and at 7 of 183 stable charges.", "definitions": "Each charge has the lowest sites, shape and spin that were found for it, so a level may join states on unlike sites. Levels are thermodynamic. Stable charges, structures and unlabelled values are HSE06's. A level at or just beyond an edge is of a localised state, and may lie inside the real gap, above all where HSE06's is too narrow. Another functional's values are for the same charges, from its own valence band, and may lie outside its own gap. They're left out where no such state was obtained in it, or its lowest isn't counted. A state isn't counted if a carrier has over 30% of its weight spread on the far half of the atoms, so shallow, hydrogen-like levels are missing, and such a donor or acceptor shows as charged across the gap. Nor is one in which the host breaks down at an extreme charge, by joining its anions with more holes than the parts bring or by further atoms leaving their sites, though most that have a milder charge's shape do count, as do most pairs with v_O at +2. Such states weren't searched in full. A state's energy is its cell's less the perfect cell's, with its electrons exchanged at the valence band's top and no reservoir for its atoms. Its nearest atoms are in Å from its middle. An atom's moment is the spin in its share of the cell, which can be a neighbour's dangling bond's. A small v is a vacancy.", "notes_with_values_in_HSE06_unless_they_name_another_method": [], "band_gap_eV": {"HSE06": 3.2, "r2SCAN": 2.35}, "stable_charges_in_HSE06": [1, 0], "charge_transition_levels": [{"transition": "(+1/0)", "above_valence_band_eV": {"HSE06": 0.04, "r2SCAN": -0.42, "r2SCAN_in_the_large_cell": -0.44}, "below_conduction_band_in_HSE06_eV": 3.15}], "states": [{"method": "HSE06", "charge": 1, "stable_for_fermi_levels_eV": [0.0, 0.04], "net_spin_μB": 1, "structure": "One B lies 0.51 Å from a 4-fold site of Ga, with 3 N at 1.53 Å. Its largest moments, in μB, are 0.81 on N.", "energy_eV": {"HSE06": 3627.944}, "of_which_Kumagai_Oba_correction_eV": 0.077, "nearest_atoms": ["B 0.00 0.00 0.00", "N -1.32 -0.76 -0.10", "N 1.32 -0.76 -0.10", "N 0.00 1.53 -0.10", "N 0.00 0.00 2.75"]}, {"method": "HSE06", "charge": 0, "stable_for_fermi_levels_eV": [0.04, 3.2], "net_spin_μB": 0, "structure": "One B lies on a 4-fold site of Ga, with 4 N at 1.66 to 1.68 Å.", "energy_eV": {"HSE06": 3627.988}, "of_which_Kumagai_Oba_correction_eV": 0, "nearest_atoms": ["B 0.00 0.00 0.00", "N 1.35 0.78 -0.55", "N -1.36 0.78 -0.55", "N 0.00 -1.57 -0.55", "N 0.00 0.00 1.68"]}], "search": {"charges_tried": [-2, -1, 0, 1, 2], "r2SCAN_relaxations_in_the_small_cell": 275, "r2SCAN_relaxations_in_the_main_cell": 14, "HSE06_relaxations": 5}, "host_crystal": {"lattice": "relaxed in r²SCAN", "primitive_cell_Å": ["3.1830 0.0000 0.0000", "-1.5915 2.7566 0.0000", "0.0000 0.0000 5.1833"], "atoms_Å": ["Ga 0.0000 1.8377 0.0001", "Ga 1.5915 0.9189 2.5917", "N 0.0000 1.8377 1.9530", "N 1.5915 0.9189 4.5447"], "static_permittivity_in_r2SCAN_xx_yy_zz": [9.6, 9.6, 10.6], "supercells": {"small": {"atoms": 72, "nearest_image_Å": 9.9}, "main": {"atoms": 156, "nearest_image_Å": 12.6, "matrix": [[3, -1, 1], [-2, -3, 2], [1, -2, -2]], "k_point": [0.23, 0.27, 0.25]}, "large": {"atoms": 312, "nearest_image_Å": 16.4}}}, "run_times": ["search of many r²SCAN relaxations, four at a time, in the small cell, 5 runs (72 atoms): 578 to 1,205 s each on 16 vCPUs (AMD EPYC).", "r²SCAN relaxation, in the main cell, 15 runs: 49 to 178 s each on 8 vCPUs (AMD EPYC).", "HSE06 band edges, in the primitive cell (4 atoms): 11 s on 32 vCPUs (AMD EPYC).", "r²SCAN band edges, in the primitive cell, 2 runs (4 atoms): 6 to 9 s each on 32 vCPUs (AMD EPYC).", "HSE06 relaxation, in the main cell, 6 runs: 6 to 21 s each on one H100.", "r²SCAN relaxation, in the large cell: 58 s on 32 vCPUs (AMD EPYC).", "r²SCAN relaxation, in the large cell, 2 runs: 6 to 8 s each on one H100."]}